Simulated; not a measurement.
{"formula": "Rb2Pt3Te4", "space_group": "Fmmm", "property": "relaxed structure and formation energy", "method": {"name": "r²SCAN+rVV10", "program": "our DFT code"}, "notes": ["A learned potential took the relaxation's first steps, and DFT finished it. No distortion of lower symmetry was looked for, except any that an order of spins or orbitals brings, so the crystal may be unstable against one.", "The values with spin–orbit coupling rest on a further run, with no atom moved. All the others leave it out. In our tests on six compounds, our DFT code and VASP differed by 0.01 eV per atom on average in the coupling's effect on the formation energy.", "The hull is built from a list of measured and predicted phases of these elements, in the same method. Most of those were relaxed by a learned potential and then loosely by DFT, which in a few left the potential's cell as it was.", "In our tests the cohesive energies of 22 transition metals missed by 0.4 eV per atom on average, and a compound carries its elements' errors in proportion.", "A label such as Pt1 counts that element's sites, in the structure's order.", "The formation energy is relative to bcc Rb, fcc Pt and trigonal Te.", "Our list of phases has no other structure of this formula, so none was compared.", "Without spin–orbit coupling, a narrow gap in r²SCAN+rVV10 of a compound of Sb, Te, Hg or Tl can be too wide as well as too narrow."], "values": {"formation_energy_eV_per_atom": -0.666, "energy_above_hull_meV_per_atom": 32, "cohesive_energy_eV_per_atom": 4.0, "band_gap_eV": 0.85, "gap_is_direct": false, "least_direct_gap_eV": 1.07, "density_g_per_cm3": 7.55, "volume_Å3_per_atom": 30.95, "magnetic_order": "none", "formation_energy_with_spin_orbit_eV_per_atom": -0.628, "band_gap_with_spin_orbit_eV": 0.84, "least_direct_gap_with_spin_orbit_eV": 1.04, "dimensions_of_bonding": 3, "is_polar": false, "nearest_neighbours_Å": {"Pt–Te": 2.63, "Rb–Rb": 3.59}, "neighbours": {"Rb": "1 Rb at 3.59 Å, 8 Te (2 at 3.80, 4 at 3.92 and 2 at 4.14 Å) and 6 Pt (2 at 3.82 and 4 at 3.93 Å)", "Pt1": "4 Te at 2.63 Å, 4 Pt at 3.50 Å and 4 Rb at 3.82 Å", "Pt2": "4 Te at 2.63 Å, 4 Pt (2 at 3.37 and 2 at 3.50 Å) and 4 Rb at 3.93 Å", "Te": "3 Pt at 2.63 Å and 4 Rb (1 at 3.80, 2 at 3.92 and 1 at 4.14 Å)"}, "lowest_mixture_of_other_formulas": [{"formula": "RbPt2Te3", "space_group": "R-3m", "share_of_atoms": 0.667, "formation_energy_eV_per_atom": -0.654, "structure_is_by_analogy": true}, {"formula": "Rb2PtTe2", "space_group": "Immm", "share_of_atoms": 0.278, "formation_energy_eV_per_atom": -0.942, "structure_is_from": "the Materials Project"}, {"formula": "Pt", "share_of_atoms": 0.056}], "energy_above_that_mixture_meV_per_atom": 32}, "structure": {"cell": {"a": 6.736, "b": 12.269, "c": 13.482}, "sites": [["Rb", "8i", 0, 0, 0.3667], ["Pt", "4a", 0, 0, 0], ["Pt", "8e", 0.25, 0.25, 0], ["Te", "16m", 0, 0.1626, 0.1267]], "relaxed_in": "r²SCAN+rVV10", "before_relaxation": {"source": "a calculated one from the Alexandria database", "space_group": "Fmmm", "cell": {"a": 7.005, "b": 12.264, "c": 14.07}, "sites": [["Rb", "8i", 0, 0, 0.3654], ["Pt", "4a", 0, 0, 0], ["Pt", "8e", 0.25, 0.25, 0], ["Te", "16m", 0, 0.1656, 0.1208]]}}, "notes_on_the_results": {"notes": ["Through its 4 Te, each Pt shares edges with 4 Pt. That count leaves out Rb.", "No moments survive from a start with parallel spins.", "The band gap is indirect, from the zone-boundary point k = (0, 1, 1) to a point near k = (0.45, 0, 1). The least direct gap lies at the zone-boundary point k = (0, 1, 1). Here k is in the reciprocal axes of the conventional cell."], "on_the_method": {"known_error": "On compounds with a large volume per atom in our tests, it missed measured formation enthalpies by 0.06 eV per atom and volumes by 1.7% on average. Its competing phases and elements may have used any of our builds. Put on one zero, their energies agreed within 0.13 meV per atom in nine of ten, but about one magnetic run in fifty ended in another state."}}, "run_times": {"relaxation_and_ground_state": ["The learned potential PET-MAD, first guess at the structure, which DFT may not use (9 atoms): 12 s on 4 vCPUs (AMD EPYC).", "Our DFT code, r²SCAN+rVV10 single point, 4 runs (9 atoms): from 12 s (45 k-points) to 31 s (192 k-points) on 4 vCPUs (Intel Xeon), summing to 83 s.", "Our DFT code, r²SCAN+rVV10 relaxation (9 atoms, 60 k-points, 6 steps): 10 s on 16 vCPUs (Intel Xeon).", "Our DFT code, r²SCAN+rVV10 single point with band energies (9 atoms, 96 k-points, bands at 96 k-points): 12 s on 16 vCPUs (Intel Xeon).", "Our DFT code, r²SCAN+rVV10 single point with band energies, 2 runs (9 atoms, 96 k-points): 21 s (bands at 8 k-points) and 24 s (bands at 18 k-points) on 4 vCPUs (Intel Xeon).", "Our DFT code, r²SCAN+rVV10+SOC single point with band energies (9 atoms, 45 k-points, bands at 11 k-points): 9 s on 16 vCPUs (Intel Xeon).", "Together these used 18 vCPU-minutes."]}}